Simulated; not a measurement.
{"formula": "Np6PuO12", "space_group": "P-1", "property": "orbital make-up of the electronic states", "method": {"name": "r²SCAN+U (U = 1 eV on Np and 1 eV on Pu), with Löwdin's projections of the states", "program": "dft", "known_error": "We haven't tested it with a U on an f shell, and without a U another choice of orbitals often changes a share by 10 to 60% of itself, and typically moves a centre by 0.1 eV, or by 0.3 for an early metal's d and 0.7 for a metal's p."}, "notes": ["The DFT code projects the states on free atoms' orbitals, made orthogonal by Löwdin's method, and our own script averages over energy, so counts and shares are approximate.", "A shell's centre is the mean energy of the middle 80% of its filled states, over all its element's atoms, and its marks are the means around their 10% and 90% points. Its count includes its share of the bonds, so a formally empty shell has one too.", "What a shell has below the lowest energy that is counted, as in the 2s bands of N, O and F, is left out, so its count can be short.", "Energies are from the Fermi level, and states are counted down to −12 eV. A shell may have gaps between its marks, so its centre is a mean and needn't be a level. Weight in a distant band can pull a mark far out, and the centre too.", "The U lowers the filled states of the shell that it acts on and raises the empty ones, so these figures depend on its size.", "In reality the 5f states of Np and Pu are much changed by spin–orbit coupling and by correlation, which are left out, so their figures are only a rough guide.", "Densities of states are of both spins, and are converged to about 5%, except beside narrow peaks and in dips. Those at the Fermi level are averaged over about 0.1 eV, so beside a steep edge they take in its tail.", "The rest of the states lies in shells that aren't named, such as most elements' outer s, or in no orbital, as between the atoms. Most metals' empty p shells aren't projected on, so their neighbours' counts and shares take in part of that weight.", "The d shells of Np and Pu are wide enough to take in part of the neighbours' states, so their weight in the filled states and at the Fermi level can be too high.", "The remaining notes are on the crystal's structure and ground state.", "The ground state's moments on neptunium and plutonium are the spins alone, without the orbital moments that spin–orbit coupling brings. The real moments on neptunium and plutonium, and their order, may be quite different, or they may vanish.", "r²SCAN+U can choose the wrong magnetic order, or give one to a crystal that really has none.", "With a U, an order of the f orbitals can distort a crystal far more than it really does."], "caution": "The crystal's structure or ground state is in some doubt; see the notes after the results.", "structure": {"cell": {"a": 6.732, "b": 6.779, "c": 6.8, "alpha": 100.06, "beta": 100.55, "gamma": 99.3}, "sites": [["Np", "2i", 0.1391, 0.3047, 0.6005], ["Np", "2i", 0.2979, 0.6024, 0.1366], ["Np", "2i", 0.398, 0.8617, 0.7008], ["Pu", "1a", 0, 0, 0], ["O", "2i", 0.0643, 0.321, 0.917], ["O", "2i", 0.0699, 0.9264, 0.6689], ["O", "2i", 0.1692, 0.5685, 0.428], ["O", "2i", 0.3257, 0.9204, 0.0629], ["O", "2i", 0.4025, 0.553, 0.8162], ["O", "2i", 0.4277, 0.1796, 0.5765]], "relaxed_in": "r²SCAN+U (U = 1 eV on Np and 1 eV on Pu)", "starting_structure": "a calculated one from the Alexandria database"}, "values": {"filled_shells": {"Np 6d": {"electrons_per_atom": 1.3, "centre_eV": -5.12, "lower_mark_eV": -6.1, "upper_mark_eV": -3.3}, "Np 5f": {"electrons_per_atom": 3.9, "centre_eV": -1.33, "lower_mark_eV": -4.2, "upper_mark_eV": -0.3}, "Pu 6d": {"electrons_per_atom": 1.2, "centre_eV": -4.97, "lower_mark_eV": -6.0, "upper_mark_eV": -3.3}, "Pu 5f": {"electrons_per_atom": 5.2, "centre_eV": -0.84, "lower_mark_eV": -3.2, "upper_mark_eV": -0.2}, "O 2p": {"electrons_per_atom": 4.7, "centre_eV": -4.51, "lower_mark_eV": -5.8, "upper_mark_eV": -3.3}}, "states_at_the_fermi_level_per_eV_per_atom": 0.47, "mean_states_per_eV_per_atom_in_ranges_from_the_fermi_level": {"−1.5 to 0 eV": 0.7, "−0.3 to 0 eV": 0.64, "0 to 0.3 eV": 0.18, "0 to 1.5 eV": 0.34}, "shares_at_the_fermi_level_percent": {"Np 5f": 81, "O 2p": 9, "Pu 5f": 7, "Np 6d": 1, "the rest": 1}, "states_at_the_fermi_level_per_eV_per_atom_of_its_element": {"Np 6d": 0.023, "Np 5f": 1.21, "Pu 6d": 0.018, "Pu 5f": 0.66, "O 2p": 0.069}}, "ground_state": {"method": "r²SCAN+U", "program": "dft", "energy_above_hull_meV_per_atom": 14, "magnetic_order": "ferromagnetic", "kind_of_order_is_decided_in_this_method": false}, "notes_on_the_results": {"notes": ["Within 1.5 eV of the Fermi level the density of states, per eV and atom and averaged over about 0.1 eV, is highest (1.20) at −0.60 eV. It stays above half of that from −1.13 to −0.12 eV. Unaveraged, it is under 0.002, as in a gap or a very light band, from about +0.13 to +0.63 eV.", "The remaining notes are on the crystal's structure and ground state.", "The crystal's relaxation began in space group R-3 with 19 atoms in the primitive cell, and didn't keep that symmetry.", "The magnetic order is undecided, since the lowest states are too close to rank with confidence.", "The electrons with a U may settle in several states, and this is the lowest that a search found in this cell.", "The ground state's Fermi level lies about 0.1 eV below a gap of about 0.5 eV, with 1 hole between them for every 19 atoms.", "The crystal comes out as a metal with its U, which suits insulators: a U favours moments, and an order of charges or orbitals that would open a gap can be missed."]}, "run_times": {"this_property": ["r²SCAN+U single point with density of states (19 atoms, 6×6×6 k-mesh, 10×10×10 k-mesh for the density of states, spin-polarised): 9.6 min on 16 vCPUs (Intel Xeon)."]}}